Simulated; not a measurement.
{"formula": "Sm2SiO4Te", "space_group": "P2_1/c", "property": "electric field gradients and quadrupole couplings", "method": {"name": "r²SCAN", "program": "our DFT code", "known_error": "In our tests on 74 crystals, 83 quadrupole couplings of various elements lay typically 10% from the measured ones, and within 25% four times in five, though small ones can be far off."}, "notes": ["The gradients are for atoms at rest. Vzz is the tensor's principal value of largest size. A coupling is the size of eQVzz/h, for the isotope's tabulated quadrupole moment Q (Stone, IAEA, INDC(NDS)-0833, 2021). A site's number counts its element's sites in the structure's order.", "Spin–orbit coupling is left out, which can move the gradients at and beside Te. In our tests it moved some heavy elements' by next to nothing, and Bi's in Bi₂Se₃ by over half.", "Any hyperfine field from the 4f moments of Sm is left out.", "The remaining notes are on the crystal's structure and ground state.", "A real form can lie above another if it is made at high pressure or temperature. DFT can also misrank two forms, as r²SCAN puts rutile above anatase, and hcp Co above bcc.", "Sm is calculated as trivalent, with its 4f electrons held in the core, so their moment and levels are left out. Its PAW file is pslibrary's, regenerated with an added f projector that was set by agreement with VASP.", "Sm's empty 4f level may really lie below the conduction band, and narrow the gap.", "The gap in r²SCAN is usually too narrow, unless a real 4f level lies inside it.", "With spin–orbit coupling a gap in r²SCAN is usually too narrow, so it needn't be nearer the real one than the gap without.", "The ground state's values with spin–orbit coupling are our DFT code's without it, plus the changes that VASP finds in r²SCAN, since our DFT code can't add it with our PAW files that hold 4f electrons in the core."], "caution": "Some of these results are doubtful; see the notes after them.", "structure": {"cell": {"a": 9.789, "b": 6.361, "c": 8.643, "beta": 95.06}, "sites": [["Sm", "4e", 0.1056, 0.1525, 0.1946], ["Sm", "4e", 0.3446, 0.6963, 0.3354], ["Si", "4e", 0.1242, 0.6911, 0.0563], ["O", "4e", 0.0217, 0.1935, 0.9226], ["O", "4e", 0.1241, 0.6343, 0.8736], ["O", "4e", 0.1561, 0.5089, 0.1837], ["O", "4e", 0.2476, 0.6367, 0.5905], ["Te", "4e", 0.4083, 0.2147, 0.3816]], "relaxed_in": "r²SCAN", "starting_structure": "a measured one from the Crystallography Open Database"}, "values": {"sites": {"Sm1": {"Vzz_1e21_V_per_m2": null}, "Sm2": {"Vzz_1e21_V_per_m2": null}, "Si": {"Vzz_1e21_V_per_m2": -1.59, "asymmetry": 0.61}, "O1": {"Vzz_1e21_V_per_m2": 2.88, "asymmetry": 0.18, "Vzz_axis": "towards a neighbouring Si", "isotope": "17O", "quadrupole_coupling_size_MHz": 1.78, "highest_NQR_line_MHz": 0.532}, "O2": {"Vzz_1e21_V_per_m2": 3.26, "asymmetry": 0.48, "Vzz_axis": "towards a neighbouring Si", "isotope": "17O", "quadrupole_coupling_size_MHz": 2.02, "highest_NQR_line_MHz": 0.581}, "O3": {"Vzz_1e21_V_per_m2": 3.42, "asymmetry": 0.31, "Vzz_axis": "towards a neighbouring Si", "isotope": "17O", "quadrupole_coupling_size_MHz": 2.12, "highest_NQR_line_MHz": 0.624}, "O4": {"Vzz_1e21_V_per_m2": 1.78, "asymmetry": 0.59, "Vzz_axis": "towards a neighbouring Si", "isotope": "17O", "quadrupole_coupling_size_MHz": 1.1, "highest_NQR_line_MHz": 0.312}, "Te": {"Vzz_1e21_V_per_m2": 6.38, "asymmetry": 0.71}}}, "ground_state": {"method": "r²SCAN", "program": "our DFT code", "energy_above_hull_meV_per_atom": 7, "magnetic_order_without_4f_moments": "none"}, "notes_on_the_results": {"notes": ["In 10²¹ V/m², Vzz comes out as +22.2 (asymmetry 0.57) at Sm1 and +9.3 (asymmetry 0.19) at Sm2. That isn't given as a value, since the 4f electrons are frozen as a round shell, which leaves out their own gradient.", "By Löwdin's projections, O1's p orbital along the axis of Vzz holds 1.66 electrons, and the two across it 1.72 each on average; O2's p orbital along the axis of Vzz holds 1.64 electrons, and the two across it 1.73 each on average; O3's p orbital along the axis of Vzz holds 1.64 electrons, and the two across it 1.73 each on average. These counts move charge from anions to cations, so they compare only between sites with like neighbours, and to about 0.03 electron. In our tests an imbalance of under 0.2 electron followed the gradient poorly.", "The remaining notes are on the crystal's structure and ground state.", "The crystal lies 7 meV per atom above another structure of this formula, a measured one (COD 1527015) in space group Pbcm.", "The ground state's band edges weren't searched for again with spin–orbit coupling, so its gap with that may be too wide."]}, "run_times": {"this_property": ["Our DFT code, r²SCAN single point with electric field gradients (32 atoms, 72 k-points): 12 s on 16 vCPUs (AMD EPYC).", "Our DFT code, r²SCAN single point (32 atoms, 72 k-points): 26 s on 16 vCPUs (AMD EPYC).", "Together these used 10 vCPU-minutes."]}}